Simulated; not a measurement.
{"formula": "Ba2AlSe4", "space_group": "P2_1/c", "property": "relaxed structure and formation energy", "method": {"name": "r²SCAN+rVV10", "program": "dft"}, "notes": ["A learned potential took the relaxation's first steps, and DFT finished it. No distortion of lower symmetry was looked for, except any that an order of spins or orbitals brings, so the crystal may be unstable against one.", "The hull is built from a list of measured and predicted phases of these elements, in the same method. Most of those were relaxed by a learned potential and then loosely by DFT, which in a few left the potential's cell as it was.", "A label such as Ba1 counts that element's sites, in the structure's order.", "The formation energy is relative to bcc Ba, fcc Al and trigonal Se.", "Our list of phases has no other structure of this formula, so none was compared.", "The gap in r²SCAN+rVV10 is typically 20 to 30% too narrow, by our tests."], "structure": {"cell": {"a": 13.246, "b": 6.435, "c": 20.542, "beta": 104.23}, "sites": [["Ba", "4e", 0.0269, 0.2309, 0.1879], ["Ba", "4e", 0.1176, 0.2353, 0.4612], ["Ba", "4e", 0.3532, 0.7424, 0.4512], ["Ba", "4e", 0.3952, 0.2342, 0.2867], ["Al", "4e", 0.1958, 0.6836, 0.6001], ["Al", "4e", 0.384, 0.1794, 0.5983], ["Se", "4e", 0.0823, 0.7254, 0.166], ["Se", "4e", 0.1094, 0.7336, 0.4834], ["Se", "4e", 0.1878, 0.0476, 0.3258], ["Se", "4e", 0.1881, 0.0807, 0.825], ["Se", "4e", 0.2294, 0.1844, 0.126], ["Se", "4e", 0.3695, 0.689, 0.1162], ["Se", "4e", 0.3848, 0.2451, 0.4859], ["Se", "4e", 0.4601, 0.7336, 0.3224]], "relaxed_in": "r²SCAN+rVV10", "before_relaxation": {"source": "a guess, made by putting other elements into another crystal's structure, and relaxing or resizing it with learned potentials", "space_group": "P2_1/c", "cell": {"a": 13.318, "b": 6.484, "c": 20.857, "beta": 104.23}, "sites": [["Ba", "4e", 0.028, 0.2302, 0.1884], ["Ba", "4e", 0.1178, 0.234, 0.4627], ["Ba", "4e", 0.3544, 0.7421, 0.4508], ["Ba", "4e", 0.395, 0.2335, 0.2872], ["Al", "4e", 0.1961, 0.6847, 0.5991], ["Al", "4e", 0.3832, 0.1804, 0.599], ["Se", "4e", 0.0815, 0.724, 0.1631], ["Se", "4e", 0.1127, 0.732, 0.4833], ["Se", "4e", 0.1873, 0.049, 0.327], ["Se", "4e", 0.1878, 0.0817, 0.8261], ["Se", "4e", 0.2302, 0.1801, 0.1263], ["Se", "4e", 0.3691, 0.6867, 0.115], ["Se", "4e", 0.3844, 0.2457, 0.4882], ["Se", "4e", 0.4618, 0.7329, 0.3223]]}}, "values": {"formation_energy_eV_per_atom": -1.814, "energy_above_hull_meV_per_atom": 0, "cohesive_energy_eV_per_atom": 4.53, "band_gap_eV": 1.31, "gap_is_direct": true, "least_direct_gap_eV": 1.31, "density_g_per_cm3": 4.83, "volume_Å3_per_atom": 30.31, "magnetic_order": "none", "dimensions_of_bonding": 3, "is_polar": false, "nearest_neighbours_Å": {"Al–Se": 2.33, "Se–Se": 2.39, "Ba–Se": 3.23}, "neighbours": {"Ba1": "9 Se at 3.25 to 3.64 Å", "Ba2": "8 Se at 3.23 to 3.47 Å", "Ba3": "8 Se at 3.28 to 3.61 Å [BaSe₈ triangular dodecahedron]", "Ba4": "8 Se (7 at 3.26 to 3.50 and 1 at 4.13 Å) and 1 Al at 3.88 Å [1 more Se at 4.51 Å]", "Al1 and Al2": "4 Se at 2.33 to 2.44 Å [AlSe₄ tetrahedron, angles 101 to 125°]", "Se1 and Se8": "1 Al at 2.33 to 2.36 Å and 4 Ba at 3.23 to 3.64 Å", "Se2": "1 Al at 2.41 Å and 5 Ba at 3.24 to 3.54 Å", "Se3 and Se4": "1 Se at 2.39 Å and 5 Ba at 3.26 to 3.61 Å", "Se5": "2 Al at 2.42 and 2.44 Å (115° apart) and 3 Ba (1 at 3.25, 1 at 3.38 and 1 at 3.50 Å)", "Se6": "2 Al at 2.39 and 2.41 Å (115° apart) and 2 Ba at 3.28 and 3.37 Å", "Se7": "1 Al at 2.35 Å and 5 Ba (4 at 3.28 to 3.45 and 1 at 4.13 Å)"}, "lowest_mixture_of_other_formulas": [{"formula": "Ba5Al2Se8", "space_group": "Cmce", "share_of_atoms": 0.67, "formation_energy_eV_per_atom": -2.004, "structure_is_by_analogy": true}, {"formula": "BaAl2Se4", "space_group": "Cccm", "share_of_atoms": 0.188, "formation_energy_eV_per_atom": -1.517, "structure_is_from": "the Materials Project"}, {"formula": "BaSe3", "space_group": "P-42_1m", "share_of_atoms": 0.143, "formation_energy_eV_per_atom": -1.266, "structure_is_from": "the Materials Project"}], "energy_above_that_mixture_meV_per_atom": -7}, "notes_on_the_results": {"notes": ["Its formula gives only the ratio of its atoms. Judged by their distances, some form Se2 groups.", "Through its 8 to 9 Se, each Ba shares faces with 4 to 7 Ba, edges with 1 to 3 Ba and 1 to 3 Al, and corners with 5 to 7 Ba and 1 to 4 Al. Through its 4 Se, Al1 shares edges with 4 Ba, and corners with 6 Ba and 2 Al (Al–Se–Al 115°). Through its 4 Se, Al2 shares edges with 5 Ba, and corners with 4 Ba and 2 Al (Al–Se–Al 115°).", "The relaxed crystal is itself among the listed phases, one built by analogy with a form of Ba₂GaSe₄.", "No moments survive from a start with parallel spins.", "The band gap is direct, at the zone-boundary point k = (0, 0.5, 0). Here k is in the reciprocal axes of the conventional cell."], "on_the_method": {"known_error": "On compounds with a large volume per atom in our tests, it missed measured formation enthalpies by 0.06 eV per atom and volumes by 1.7% on average. Its competing phases and elements may have used any of our builds. Put on one zero, their energies agreed within 0.13 meV per atom in nine of ten, but about one magnetic run in fifty ended in another state."}}, "run_times": {"relaxation_and_ground_state": ["The learned potential PET-MAD, first guess at the structure, which DFT may not use (56 atoms): 12 s on 4 vCPUs (AMD EPYC).", "r²SCAN+rVV10 single point, 2 runs (56 atoms): 37 s (24 k-points) and 39 s (8 k-points, spin-polarised) on 16 vCPUs (Intel Xeon).", "r²SCAN+rVV10 relaxation (56 atoms, 8 k-points, 6 steps): 31 s on 16 vCPUs (Intel Xeon).", "r²SCAN+rVV10 single point with band energies, 4 runs (56 atoms, 8 k-points): from 61 s (bands at 10 k-points) to 2.6 min (bands at 34 k-points) on 16 vCPUs (Intel Xeon), summing to 7.0 min.", "Together these used 2.4 vCPU-hours."]}}